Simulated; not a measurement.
{"material": "P6₃/mmc Ti₂AlN(0001) on I4₁/amd YSi₂(001)", "family": "joints between two conductors", "design": {"substrate": "YSi2", "film": "Ti2AlN", "fit": 1}, "method": "One abrupt interface between two stoichiometric slabs in vacuum, at 0 K, with the film strained to the substrate. Indices are on the axes of each space group's standard setting. Each crystal was relaxed beforehand in r²SCAN+rVV10 in VASP. The learned potential PET-MAD ranked its faces and endings, and with D3 chose the arrangement, and but for magnetic metals and some other magnets set the film's thinning and inner displacements and each slab's far face, which DFT holds as they are. r²SCAN+rVV10 in our DFT code (PAW, 480 eV, dipole correction) relaxed up to 6 Å on each side of the interface, and the same atoms of each slab alone, for up to three pairs of endings. The values are those of the pair with the highest work of separation less the cost of its two cuts, which is the potential's less what the bare slabs gain in DFT.", "check_against_measurements": {"summary": "The works were compared with published values for 30 pairs. The 6 pairs of solid elements, whose values rest on estimated surface energies, were 0.27 J/m² off (root mean square), but the 24 of a metal on a carbide, nitride or boride, mostly measured as liquid drops and then raised by 28% (the median by which the solid metals' calculated surface energies exceed their liquids' measured surface tensions), were 1.3 J/m² too high on average, and their differences hardly beat predicting none (1.15 against 1.26 J/m²). The work functions of 41 faces, nearly all of elements, were 0.31 eV off, and 0.11 eV too low on average. Works between other compounds, and the distance, are unchecked. About a fifth of the library was added after this comparison: most of its magnets, ordered alloys and semimetals, every crystal of over 24 atoms, and those with Pr, Nd or a noble gas.", "properties": {"work of separation": {"bar": "missed, with an error in a change of 1.18 J/m², against a bar of 0.45 and 1.44 for predicting no change", "least_change_taken_as_resolved": "1.45 J/m²"}, "contact potential": {"bar": "missed, with an error in a change of 0.41 eV, against a bar of 0.30 and 0.82 for predicting no change", "least_change_taken_as_resolved": "0.45 eV"}}}, "warnings": ["Nothing tests how far the two crystals would react in time, or whether this interface could be grown. Other faces, endings or oxygen contents can give very different values."], "substrate": {"formula": "YSi2", "space_group": "I4_1/amd", "lattice_lengths_A": [3.953, 3.953, 14.593], "face": "(001)", "cells_in_the_ending": 1, "outer_planes_before_relaxing": "Si, Y at 1.2 Å, Si at 2.4 Å", "on_the_relaxed_bare_face": "each element's outermost atom lies at a depth of 0.0 Å for Si and 1.1 Å for Y", "bare_work_function_eV": 4.52}, "film": {"formula": "Ti2AlN", "space_group": "P6_3/mmc", "lattice_lengths_A": [2.975, 2.975, 13.605], "face": "(0001)", "cells_in_the_ending": 1, "outer_planes_before_relaxing": "Ti, N at 1.2 Å, Ti at 2.3 Å", "on_the_relaxed_bare_face": "each element's outermost atom lies at a depth of 0.0 Å for Ti, 1.1 Å for N and 4.5 Å for Al", "note": "The lattice lengths are the unstrained crystal's, and the bare levels the strained film's.", "bare_work_function_eV": 4.9}, "fit": "12 cells of Ti₂AlN(0001) on 6 of YSi₂(001), with [11-20] along [2-10], in 93.7 Å² and 168 atoms; the film is strained by +4.5% and −2.5% in the plane and −0.4% along its normal", "values": {"work_of_separation_J_per_m2": 3.76, "shortest_distance_across_A": 2.42, "contact_potential_eV": 0.38}, "standard_errors": {}, "definitions": {"work_of_separation_J_per_m2": "The energy to part the interface into two relaxed slabs, with the film still strained.", "shortest_distance_across_A": "The shortest distance between an atom of the substrate and one of the film.", "contact_potential_eV": "The film's work function less the substrate's, on the bare faces that join."}, "search": ["the learned potential PET-MAD, with D3's dispersion, relaxed 32 placings of 2 pairs of endings, and has a work of separation of 4.07 J/m² for this one", "YSi₂ ends, before relaxing and in one cell of its face, in Si, Y at 1.2 Å, Si at 2.4 Å", "Ti₂AlN ends, before relaxing and in one cell of its face, in Ti, N at 1.2 Å, Ti at 2.3 Å"], "other_endings": [], "bonding": "shortest distance across 2.42 Å (Ti–Si, the film's atom first); contacts within 1.17 times their covalent radii and 0.7 Å of both atoms' shortest: Ti–Si 19.2 per nm² at 2.42–2.82 Å", "structure": {"cell_A": [[3.953, 7.905, 0.0], [-7.905, 7.905, 0.0], [0.0, 0.0, 40.32]], "symbols": "Si Y Si Si Y Si Si Y Si Si Y Si Si Y Si Si Y Si Si Y Si Si Y Si Si Y Si Si Y Si Si Y Si Si Y Si Si Y Si Si Y Si Si Y Si Si Y Si Si Y Si Si Y Si Si Y Si Si Y Si Si Y Si Si Y Si Si Y Si Si Y Si Al Ti N Ti Al Ti N Ti Al Ti N Ti Al Ti N Ti Al Ti N Ti Al Ti N Ti Al Ti N Ti Al Ti N Ti Al Ti N Ti Al Ti N Ti Al Ti N Ti Al Ti N Ti Al Ti N Ti Al Ti N Ti Al Ti N Ti Al Ti N Ti Al Ti N Ti Al Ti N Ti Al Ti N Ti Al Ti N Ti Al Ti N Ti Al Ti N Ti Al Ti N Ti Al Ti N Ti", "substrate_atoms": 72, "positions_from_the_learned_potential_A": [[-1.97, 3.95, 7.09], [-3.95, 5.93, 8.19], [-1.97, 3.95, 9.38], [-1.97, 5.93, 10.63], [-0.0, 11.86, 11.82], [-1.98, 5.93, 12.94], [-3.95, 5.93, 14.19], [-1.99, 3.94, 15.35], [-3.95, 5.93, 16.53], [-0.11, 11.88, 17.72], [-1.99, 5.74, 18.91], [-0.17, 7.88, 20.03], [-1.97, 7.9, 7.09], [-3.95, 9.88, 8.19], [-1.97, 7.9, 9.38], [-1.97, 9.88, 10.63], [-3.95, 7.9, 11.82], [-1.98, 9.88, 12.94], [-3.95, 9.88, 14.19], [-1.97, 7.88, 15.31], [-3.88, 9.92, 16.5], [-3.87, 7.89, 17.71], [-1.99, 9.89, 18.78], [-0.3, 11.84, 20.05], [-1.97, 11.85, 7.09], [-3.95, 13.83, 8.19], [-1.97, 11.85, 9.38], [-5.93, 5.93, 10.63], [-3.95, 11.86, 11.82], [-5.93, 5.93, 12.94], [-3.95, 13.83, 14.19], [-1.98, 11.89, 15.31], [-3.95, 13.97, 16.56], [-3.89, 11.96, 17.7], [-5.93, 6.14, 18.92], [-3.69, 7.96, 20.04], [-5.93, 7.9, 7.09], [0.0, 1.97, 8.19], [-5.93, 7.9, 9.38], [-5.93, 9.88, 10.63], [-3.95, 15.81, 11.82], [-5.93, 9.88, 12.94], [0.0, 1.98, 14.19], [-5.91, 7.91, 15.36], [0.0, 1.95, 16.52], [-0.08, 0.09, 17.93], [-5.64, 9.91, 18.78], [-3.8, 11.9, 20.05], [-5.93, 11.85, 7.09], [0.0, 5.93, 8.19], [-5.93, 11.85, 9.38], [1.98, 5.93, 10.63], [-0.0, 3.95, 11.82], [1.98, 5.93, 12.94], [0.0, 5.93, 14.19], [-5.9, 11.87, 15.36], [0.0, 5.82, 16.56], [0.03, 3.86, 17.82], [1.95, 5.93, 18.99], [-0.03, 0.9, 20.16], [1.98, 7.9, 7.09], [0.0, 9.88, 8.19], [1.98, 7.9, 9.38], [-1.97, 1.97, 10.63], [-0.0, 7.9, 11.82], [-1.98, 1.98, 12.94], [0.0, 9.88, 14.19], [1.94, 7.89, 15.36], [-0.07, 9.86, 16.5], [-0.1, 7.82, 17.7], [1.67, 9.87, 18.8], [0.05, 3.35, 20.1], [-3.28, 6.46, 33.23], [-3.14, 4.71, 31.0], [-1.71, 5.59, 29.84], [-3.24, 6.47, 28.69], [-3.11, 4.73, 26.5], [-3.24, 6.48, 24.3], [-1.71, 5.63, 23.19], [-3.11, 4.74, 22.05], [-4.93, 9.09, 33.23], [-4.79, 7.34, 31.0], [-3.36, 8.23, 29.84], [-4.89, 9.11, 28.69], [-4.76, 7.36, 26.5], [-4.89, 9.11, 24.28], [-3.38, 8.23, 23.17], [-4.84, 7.32, 22.07], [1.33, 3.82, 33.23], [-6.43, 9.98, 31.0], [-5.0, 10.86, 29.84], [1.37, 3.84, 28.69], [-6.4, 10.0, 26.5], [1.38, 3.84, 24.31], [-5.01, 10.85, 23.13], [-6.49, 9.98, 22.03], [-0.31, 6.46, 33.23], [-0.18, 4.71, 31.0], [1.26, 5.59, 29.84], [-0.28, 6.47, 28.69], [-0.15, 4.73, 26.5], [-0.28, 6.5, 24.3], [1.25, 5.61, 23.19], [-0.2, 4.78, 22.06], [-0.64, 11.73, 33.23], [-0.51, 9.98, 31.0], [0.93, 10.86, 29.84], [-0.61, 11.74, 28.69], [-0.47, 10.0, 26.5], [-0.61, 11.72, 24.26], [0.93, 10.87, 23.12], [-0.44, 9.94, 21.88], [-6.24, 6.46, 33.23], [-2.15, 12.61, 31.0], [-4.67, 5.59, 29.84], [-6.2, 6.47, 28.69], [-2.12, 12.63, 26.5], [-6.21, 6.44, 24.3], [-4.66, 5.56, 23.14], [-2.12, 12.55, 21.91], [0.02, 1.19, 33.23], [-3.8, 15.25, 31.0], [-6.32, 8.23, 29.84], [0.05, 1.2, 28.69], [-3.77, 15.27, 26.5], [0.06, 1.2, 24.32], [-6.34, 8.22, 23.17], [-3.79, 15.19, 22.06], [-1.63, 3.82, 33.23], [-1.49, 2.07, 31.0], [-0.06, 2.96, 29.84], [-1.59, 3.84, 28.69], [-1.46, 2.09, 26.5], [-1.6, 3.84, 24.31], [-0.06, 2.98, 23.21], [-1.44, 2.09, 22.02], [-1.96, 9.09, 33.23], [-1.82, 7.34, 31.0], [-0.39, 8.23, 29.84], [-1.92, 9.11, 28.69], [-1.79, 7.36, 26.5], [-1.92, 9.12, 24.24], [-0.38, 8.23, 23.16], [-1.85, 7.39, 21.93], [-3.61, 11.73, 33.23], [-3.47, 9.98, 31.0], [-2.04, 10.86, 29.84], [-3.57, 11.74, 28.69], [-3.44, 10.0, 26.5], [-3.55, 11.72, 24.26], [-2.03, 10.82, 23.06], [-3.52, 9.96, 21.88], [2.65, 6.46, 33.23], [-5.12, 12.61, 31.0], [-3.68, 13.5, 29.84], [2.69, 6.47, 28.69], [-5.09, 12.63, 26.5], [2.69, 6.47, 24.31], [-3.68, 13.44, 23.14], [-5.15, 12.61, 22.02], [1.0, 9.09, 33.23], [1.14, 7.34, 31.0], [2.57, 8.23, 29.84], [1.04, 9.11, 28.69], [1.17, 7.36, 26.5], [1.04, 9.13, 24.28], [2.59, 8.24, 23.18], [1.2, 7.35, 22.03]], "relaxed_positions_A": [[-1.97, 3.95, 7.09], [-3.95, 5.93, 8.19], [-1.97, 3.95, 9.38], [-1.97, 5.93, 10.63], [0.0, 11.86, 11.82], [-1.98, 5.93, 12.94], [-3.95, 5.93, 14.19], [-1.99, 3.94, 15.37], [-3.95, 5.92, 16.54], [-0.09, 11.87, 17.74], [-1.99, 5.74, 18.94], [-0.17, 7.88, 20.05], [-1.97, 7.9, 7.09], [-3.95, 9.88, 8.19], [-1.97, 7.9, 9.38], [-1.97, 9.88, 10.63], [-3.95, 7.9, 11.82], [-1.98, 9.88, 12.94], [-3.95, 9.88, 14.19], [-1.97, 7.88, 15.34], [-3.89, 9.92, 16.53], [-3.87, 7.89, 17.73], [-1.99, 9.88, 18.8], [-0.27, 11.78, 20.08], [-1.97, 11.85, 7.09], [-3.95, 13.83, 8.19], [-1.97, 11.85, 9.38], [-5.93, 5.93, 10.63], [-3.95, 11.86, 11.82], [-5.93, 5.93, 12.94], [-3.95, 13.83, 14.19], [-1.98, 11.88, 15.33], [-3.95, 13.97, 16.58], [-3.89, 11.96, 17.73], [-5.9, 6.1, 18.92], [-3.71, 7.99, 20.05], [-5.93, 7.9, 7.09], [0.0, 1.97, 8.19], [-5.93, 7.9, 9.38], [-5.93, 9.88, 10.63], [-3.95, 15.81, 11.82], [-5.93, 9.88, 12.94], [0.0, 1.98, 14.19], [-5.92, 7.91, 15.39], [-0.01, 1.95, 16.54], [-0.04, 0.08, 17.97], [-5.67, 9.9, 18.78], [-3.81, 11.87, 20.08], [-5.93, 11.85, 7.09], [0.0, 5.93, 8.19], [-5.93, 11.85, 9.38], [1.98, 5.93, 10.63], [0.0, 3.95, 11.82], [1.98, 5.93, 12.94], [0.0, 5.93, 14.19], [-5.92, 11.88, 15.37], [-0.02, 5.81, 16.57], [0.03, 3.87, 17.87], [1.96, 5.94, 18.95], [-0.04, 0.91, 20.21], [1.98, 7.9, 7.09], [0.0, 9.88, 8.19], [1.98, 7.9, 9.38], [-1.97, 1.97, 10.63], [0.0, 7.9, 11.82], [-1.98, 1.98, 12.94], [0.0, 9.88, 14.19], [1.95, 7.88, 15.39], [-0.08, 9.85, 16.53], [-0.08, 7.81, 17.73], [1.7, 9.86, 18.78], [0.07, 3.37, 20.19], [-3.25, 6.49, 33.3], [-3.11, 4.74, 31.08], [-1.68, 5.62, 29.92], [-3.21, 6.51, 28.77], [-3.08, 4.76, 26.57], [-3.24, 6.49, 24.34], [-1.72, 5.66, 23.2], [-3.13, 4.75, 22.06], [-4.9, 9.12, 33.3], [-4.76, 7.38, 31.08], [-3.33, 8.26, 29.92], [-4.86, 9.14, 28.77], [-4.73, 7.4, 26.57], [-4.89, 9.12, 24.34], [-3.38, 8.24, 23.2], [-4.86, 7.35, 22.08], [1.36, 3.85, 33.3], [-6.41, 10.01, 31.08], [-4.97, 10.9, 29.92], [1.4, 3.87, 28.77], [-6.38, 10.03, 26.57], [1.38, 3.86, 24.37], [-5.01, 10.86, 23.17], [-6.49, 9.99, 22.08], [-0.29, 6.49, 33.3], [-0.15, 4.74, 31.08], [1.28, 5.62, 29.92], [-0.25, 6.51, 28.77], [-0.12, 4.76, 26.57], [-0.28, 6.52, 24.35], [1.26, 5.63, 23.21], [-0.2, 4.8, 22.12], [-0.62, 11.76, 33.3], [-0.48, 10.01, 31.08], [0.95, 10.9, 29.92], [-0.58, 11.78, 28.77], [-0.45, 10.03, 26.57], [-0.61, 11.74, 24.31], [0.93, 10.89, 23.16], [-0.45, 9.96, 21.93], [-6.22, 6.49, 33.3], [-2.12, 12.65, 31.08], [-4.65, 5.62, 29.92], [-6.18, 6.51, 28.77], [-2.09, 12.67, 26.57], [-6.21, 6.45, 24.34], [-4.67, 5.58, 23.16], [-2.13, 12.55, 21.94], [0.04, 1.22, 33.3], [-3.77, 15.28, 31.08], [-6.29, 8.26, 29.92], [0.08, 1.24, 28.77], [-3.74, 15.3, 26.57], [0.05, 1.22, 24.39], [-6.35, 8.24, 23.21], [-3.8, 15.2, 22.1], [-1.6, 3.85, 33.3], [-1.47, 2.11, 31.08], [-0.03, 2.99, 29.92], [-1.57, 3.87, 28.77], [-1.44, 2.12, 26.57], [-1.6, 3.86, 24.36], [-0.07, 2.99, 23.27], [-1.44, 2.1, 22.07], [-1.93, 9.12, 33.3], [-1.8, 7.38, 31.08], [-0.36, 8.26, 29.92], [-1.89, 9.14, 28.77], [-1.76, 7.4, 26.57], [-1.92, 9.13, 24.29], [-0.38, 8.25, 23.19], [-1.86, 7.42, 21.96], [-3.58, 11.76, 33.3], [-3.44, 10.01, 31.08], [-2.01, 10.9, 29.92], [-3.54, 11.78, 28.77], [-3.41, 10.03, 26.57], [-3.56, 11.73, 24.32], [-2.03, 10.85, 23.11], [-3.52, 9.97, 21.93], [2.68, 6.49, 33.3], [-5.09, 12.65, 31.08], [-3.66, 13.53, 29.92], [2.72, 6.51, 28.77], [-5.06, 12.67, 26.57], [2.69, 6.48, 24.36], [-3.68, 13.44, 23.18], [-5.15, 12.6, 22.04], [1.03, 9.12, 33.3], [1.17, 7.38, 31.08], [2.6, 8.26, 29.92], [1.07, 9.14, 28.77], [1.2, 7.4, 26.57], [1.04, 9.14, 24.33], [2.6, 8.26, 23.22], [1.2, 7.38, 22.04]], "largest_force_eV_per_A": 0.013}, "run_times": ["structure search with the learned potential PET-MAD and D3 (168 atoms): 193 s on 16 vCPUs (Intel Xeon).", "r²SCAN+rVV10 relaxation of a slab in our DFT code, 3 runs (72 to 168 atoms): 58 to 180 s each on 16 vCPUs (AMD EPYC).", "r²SCAN+rVV10 single point of a slab in our DFT code, 3 runs (72 to 168 atoms): 20 to 346 s each on 16 vCPUs (AMD EPYC, Intel Xeon)."]}